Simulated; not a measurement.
{"formula": "LiBaScF6", "space_group": "P-31c", "property": "spin–orbit splittings at the band edges", "method": {"name": "r²SCAN with spin–orbit coupling", "program": "dft", "known_error": "In our tests on 11 semiconductors with no atom heavier than tellurium, r²SCAN's split-off energies were typically 5% under the measured ones (in Carrier and Wei, arXiv:cond-mat/0403409), while its gaps are usually too narrow, and its spin splittings have had only one test against measurement (Sakano et al., arXiv:1205.3005)."}, "notes": ["The bands, and so the gap, were made self-consistent with spin–orbit coupling, with no atom moved.", "The crystal has an inversion, which with time reversal keeps every level twofold, so no band's spins are split.", "The remaining notes are on the crystal's structure and ground state.", "The gap of a halide in r²SCAN is typically 25 to 35% too narrow, by our tests."], "caution": "Some of these results are doubtful; see the notes after them.", "structure": {"cell": {"a": 5.343, "c": 11.206}, "sites": [["Li", "2c", "1/3", "2/3", 0.25], ["Ba", "2b", 0, 0, 0], ["Sc", "2d", "2/3", "1/3", 0.25], ["F", "12i", 0.0032, 0.3801, 0.648]], "relaxed_in": "r²SCAN", "starting_structure": "a calculated one from the Alexandria database"}, "values": {"r²SCAN_gap_without_the_coupling_eV": 7.92, "r²SCAN_gap_with_the_coupling_eV": 7.9, "valence_top_at": "Γ", "conduction_bottom_at": "K", "valence_spin_splitting_meV": 0, "valence_spin_splitting_coefficient_α_eV_Å": 0, "conduction_spin_splitting_meV": 0, "conduction_spin_splitting_coefficient_α_eV_Å": 0}, "ground_state": {"method": "r²SCAN", "program": "dft", "energy_above_hull_meV_per_atom": 39, "magnetic_order": "none"}, "notes_on_the_results": {"notes": ["Without the coupling, the valence edge at Γ has three levels within 80 meV. With it, the second pair of levels there lies 71 meV lower than the first, and the third 129 meV lower. The closest fit to one threefold level has a split-off energy of 74 meV. That doesn't count as a value, since without the coupling another level lies only 84 meV beyond them, and may be among those pairs.", "Without the coupling, the conduction edge isn't a threefold level that lies clear of the other bands, so it gets no split-off energy."]}, "run_times": {"this_property": ["r²SCAN+SOC single point with band energies (18 atoms, 48 k-points, with a search for the band edges over many further k-points): 18 s on 16 vCPUs (Intel Xeon)."]}}